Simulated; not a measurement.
{"formula": "Zr3SnO8", "space_group": "I-42m", "property": "Seebeck coefficient against doping and temperature", "of": {"carriers": "holes"}, "method": {"name": "Boltzmann equation at a constant relaxation time, on HSE06's bands with spin–orbit coupling, as our own script fitted them to its levels and r²SCAN's", "program": "The DFT code and BoltzTraP2 26.3.1", "known_error": "In our only tests with gaps over 1 eV in r²SCAN, on three oxides and TiCoSb, whose gaps reach 2.2 eV, it fell short of all 14 measured coefficients, typically by a third."}, "notes": ["BoltzTraP2 interpolated the bands from 146 k-points that symmetry leaves distinct, and misses further points near the edges by about 2 meV.", "Each mass is that of one parabolic band with as many holes and the same conductivity or Seebeck coefficient.", "The values without an axis are for grains of all orientations side by side.", "While one sign of carrier conducts, the coefficient depends on how the relaxation time changes with energy, and not on its length. The second set of values has scattering in proportion to the density of states, which in doped crystals missed measurements by more, nearly always falling short, and sometimes had the wrong sign.", "Doping only moves the Fermi level in the static crystal's bands, which is crude at 10²¹ per cm³. Phonon drag and polarons are left out, and whether the crystal can be so doped or so heated isn't calculated.", "The remaining notes are on the crystal's structure and ground state.", "The gap in r²SCAN is typically 20 to 30% too narrow, by our tests."], "caution": "Some of these results are doubtful; see the notes after them.", "structure": {"cell": {"a": 5.094, "c": 10.541}, "sites": [["Zr", "2a", 0, 0, 0], ["Zr", "4d", 0, 0.5, 0.25], ["Sn", "2b", 0, 0, 0.5], ["O", "8i", 0.2197, 0.2197, 0.1557], ["O", "8i", 0.2358, 0.2358, 0.4041]], "relaxed_in": "r²SCAN", "starting_structure": "a calculated one from the Alexandria database"}, "values": {"net_doping_per_cm3": [1e+18, 1e+19, 1e+20, 1e+21], "seebeck_coefficient_microvolt_per_K": {"300 K": [680, 483, 295, 163], "600 K": [830, 632, 436, 250], "900 K": [882, 684, 486, 290]}, "seebeck_coefficient_with_scattering_by_density_of_states_microvolt_per_K": {"300 K": [570, 372, 182, 31], "600 K": [709, 510, 314, 138], "900 K": [791, 593, 396, 209]}, "seebeck_coefficient_by_axis_microvolt_per_K": {"a": {"300 K": [658, 461, 272, 133], "600 K": [805, 607, 411, 228], "900 K": [870, 672, 475, 282]}, "c": {"300 K": [748, 551, 365, 220], "600 K": [870, 671, 473, 278], "900 K": [896, 698, 499, 301]}}, "conductivity_over_relaxation_time_1e18_per_ohm_m_s": {"300 K": [0.013, 0.12, 1.2, 9.6], "600 K": [0.008, 0.08, 0.79, 7.3], "900 K": [0.0063, 0.063, 0.63, 6.1]}, "conductivity_over_relaxation_time_by_axis_1e18_per_ohm_m_s": {"a": {"300 K": [0.014, 0.14, 1.3, 9.3], "600 K": [0.0073, 0.073, 0.72, 6.3], "900 K": [0.0053, 0.053, 0.52, 4.9]}, "c": {"300 K": [0.0091, 0.091, 0.92, 10], "600 K": [0.0094, 0.094, 0.94, 9.4], "900 K": [0.0084, 0.084, 0.84, 8.3]}}, "fermi_level_below_the_valence_band_top_eV": {"300 K": [-0.13, -0.07, -0.01, 0.07], "600 K": [-0.35, -0.23, -0.11, 0.01], "900 K": [-0.6, -0.42, -0.24, -0.06]}, "conductivity_mass_in_electron_masses": {"300 K": [2.2, 2.3, 2.3, 3.0], "600 K": [3.5, 3.5, 3.6, 3.8], "900 K": [4.5, 4.5, 4.5, 4.7]}, "seebeck_mass_in_electron_masses": {"300 K": [4.2, 4.3, 4.6, 6.9], "600 K": [6.8, 6.8, 6.9, 7.3], "900 K": [6.7, 6.8, 6.8, 6.8]}, "highest_power_factor_over_relaxation_time_1e10_W_per_m_K2_s": {"300 K": 25, "600 K": 46, "900 K": 51}, "doping_at_that_power_factor_per_cm3": {"300 K": 1e+21, "600 K": 1e+21, "900 K": 1e+21}, "seebeck_coefficient_at_that_power_factor_microvolt_per_K": {"300 K": 163, "600 K": 250, "900 K": 290}, "gap_of_these_bands_eV": 5.5}, "ground_state": {"method": "r²SCAN", "program": "dft", "energy_above_hull_meV_per_atom": 54, "magnetic_order": "none"}, "notes_on_the_results": {"notes": ["The bands are r²SCAN's, corrected by a fit to HSE06's own levels at 42 k-points. Near the edges the fit misses a point that is left out of it by about 3 meV, on average.", "The bands have a gap of 5.50 eV, against a gap of 4.46 eV in r²SCAN with spin–orbit coupling.", "Within 0.3 eV of their top, the valence bands have maxima at the zone-boundary point k = (0, 0, 1) (one valley, shared by 2 bands), at Γ (one valley, 0.09 eV lower), at a point near k = (0.12, 0, 0) (4 valleys, 0.14 eV lower) and at Γ (one valley, 0.24 eV lower). Here k is in the reciprocal axes of the conventional cell. Valleys with a barrier of under 15 meV between them count as one.", "The highest power factor is sought among the dopings of 10¹⁷ to 10²¹ per cm³ that give the coefficient the carriers' own sign, and leave the Fermi level within 0.5 eV of the gap. At 300, 600 and 900 K it is still rising at one of those limits."]}, "run_times": {"this_property": ["r²SCAN+SOC single point with band energies, 4 runs (12 atoms, 75 k-points): from 9 s (bands at 12 k-points) to 20 s (bands at 72 k-points) on 16 vCPUs (AMD EPYC), summing to 56 s.", "r²SCAN+SOC single point with band energies (12 atoms, 75 k-points, bands at 8 k-points): 16 s on 4 vCPUs (AMD EPYC).", "Gaussian-process model of a hybrid's correction to the bands, 3 runs: 2 s each on 4 vCPUs (AMD EPYC), summing to 6 s.", "HSE06+SOC single point with band energies, 2 runs (12 atoms, 32 k-points, light settings): 78 s (bands at 15 k-points) and 89 s (bands at 19 k-points) on 16 vCPUs (AMD EPYC).", "BoltzTraP2, band interpolation and Boltzmann transport (12 atoms, 28 bands, 146 irreducible k-points): 10 s on 4 vCPUs (AMD EPYC).", "BoltzTraP2, band interpolation and search for valleys (12 atoms, 28 bands, 146 irreducible k-points): 5 s on 4 vCPUs (AMD EPYC).", "Together these used 62 vCPU-minutes."]}}